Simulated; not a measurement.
{"formula": "PdAsS", "space_group": "P2_13", "property": "phonon-limited electrical resistivity", "method": {"name": "Harmonic phonons and their coupling to the electrons by linear response in r²SCAN, without spin–orbit coupling, and then the Boltzmann equation, whose result our own script scales to the converged plasma energy", "program": "dft", "known_error": "In our tests it gave 0.35 to 1.6 times the measured resistivities of 37 compounds, and typically 0.85 times."}, "notes": ["The mesh of phonons stands for a supercell 12 Å wide. The electrons' smearing of 0.4 eV, with which the phonons were calculated, can hide a weak charge-density wave. For the sums over the Fermi surface, the phonons and their coupling were interpolated onto a much denser mesh."], "caution": "Some of these results are doubtful; see the notes after them.", "values": {"resistivity_300K_microohm_cm": 54, "resistivity_rise_300K_percent_per_K": 0.38, "resistivity_77K_microohm_cm": 6.7, "resistivity_of_8nm_wire_along_best_of_three_axes_300K_microohm_cm": null, "current_weighted_mean_free_path_300K_nm": 6.3, "drude_lifetime_300K_fs": 10, "electronic_thermal_conductivity_by_wiedemann_franz_300K_W_per_m_K": 14, "plasma_energy_eV": 3.0, "root_mean_square_fermi_speed_1e6_m_per_s": 0.32, "states_of_both_spins_at_fermi_level_per_eV_per_atom": 0.6, "electron_phonon_coupling_lambda": null, "transport_electron_phonon_coupling": 0.51, "phonon_energy_below_which_half_of_the_transport_coupling_lies_meV": 23, "phonon_energy_below_which_half_of_the_resistivity_at_77K_lies_meV": 14}, "structure": {"cell": {"a": 5.992}, "sites": [["Pd", "4a", 0.249, 0.249, 0.249], ["As", "4a", 0.6382, 0.6382, 0.6382], ["S", "4a", 0.8563, 0.8563, 0.8563]], "relaxed_in": "r²SCAN", "starting_structure": "a measured one from the Crystallography Open Database"}, "ground_state": {"method": "r²SCAN", "program": "dft", "energy_above_hull_meV_per_atom": 0, "magnetic_order": "none"}, "notes_on_the_results": {"notes": ["The density of states is averaged over much less than 0.1 eV, and a mean over that range differs from it.", "In μΩ cm, the resistivity is 1207 times the transport coupling, λ_tr, over the square of the plasma energy in eV, times 0.92 for how fully 300 K excites the phonons, and times 0.82 for the rest: the current favours the states that scatter least, and the bands change within kT of the Fermi level. The rise with temperature and the value at 77 K are by Ziman's formula, which at 77 K lay 10 to 80% above the full Boltzmann equation in our tests.", "A square wire 8 nm wide along an edge of the cubic cell would have 84.4 μΩ cm, if its walls scatter every electron diffusely. That isn't converged, so it isn't among the values.", "The mean free path isn't scaled to the converged plasma energy, and its convergence with the mesh for the Fermi surface wasn't checked. With an eighth of the points on the mesh for the Fermi surface, the resistivity comes out 22% lower, and the wire's differs by 33%. The density of states on the mesh for the Fermi surface is 9% above the converged one, so λ is probably about as much too high. The figure that is given for the states at the Fermi level is the converged one, and not the mesh's. There were 2 runs, in which the phonons' mesh, the k-points and the Fermi surface's mesh stood for supercells of the following widths. At 12, 36 and 84 Å, the Fermi surface wasn't well resolved, and λ was 0.52. The run at 12, 36 and 120 Å gave this result. The phonons' own mesh wasn't refined.", "The Fermi level lies on a narrow peak, where the density of states is 37% above its mean over about 0.2 eV either way. The smeared phonons don't feel that peak, and scattering would wash it out, so λ may be too high. Spin fluctuations are left out, and if they are strong here they would add to the resistivity.", "λ comes out at 0.52, but isn't among the values, since it isn't shown to be converged with the meshes.", "The calculation of its superconductivity also tried meshes that this one didn't, and came to no settled result. Its Fermi surface has features that are too fine for the mesh."]}, "run_times": {"this_property": ["r²SCAN single point, 2 runs (12 atoms): 14 s (54 k-points) and 25 s (432 k-points) on 4 vCPUs (AMD EPYC).", "r²SCAN relaxation (12 atoms, 250 k-points, 2 steps): 10 s on 16 vCPUs (AMD EPYC).", "r²SCAN DFPT electron–phonon coupling with its ground state, Boltzmann resistivity and Eliashberg equations, 2 runs (12 atoms, 6×6×6 k-mesh, 2×2×2 q-mesh): 70 min (14×14×14 fine k- and q-mesh) and 71 min (20×20×20 fine k- and q-mesh) on 60 vCPUs (Intel Xeon).", "Together these used 141 vCPU-hours."]}}